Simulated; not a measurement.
{"formula": "FeOF", "space_group": "P2_1/c", "property": "magnetic ground state among collinear orders", "method": {"name": "r²SCAN+U (U = 2.5 eV on Fe)", "program": "dft", "known_error": "On oxides and halides with a U in our tests, it told rightly whether a magnet has a net moment or is an antiferromagnet in 158 of 184, missed measured ordered moments by 0.3 μB on average, and gave an order to 10 of 11 that really have none. Its competing phases and elements may have used any of our builds. Put on one zero, their energies agreed within 0.13 meV per atom in nine of ten, but about one magnetic run in fifty ended in another state."}, "notes": ["The moments are spins alone, and a site's is that within a sphere whose radius is about 0.4 of its atom's shortest bond.", "In our tests on oxides, the gap in r²SCAN with a U missed measured ones by 0.5 eV on average, and was about as often too wide as too narrow."], "caution": "Some of these results are doubtful; see the notes after them.", "values": {"magnetic_order": "antiferromagnetic", "kind_of_order_is_decided_in_this_method": true, "net_moment_μB_per_formula_unit": 0.0, "site_moments_μB": {"Fe": [3.81, -3.81], "O": [0.08, -0.08]}, "list_of_orders": [{"order": "the ground state's order (spins opposed in none of the Fe–Fe pairs at 2.91 Å, all at 3.37 Å, none at 3.43 Å, all at 3.56 Å and all at 3.78 Å)", "energy_meV_per_magnetic_atom": -239}, {"order": "spins opposed in none of the Fe–Fe pairs at 2.91 Å, all at 3.37 Å, all at 3.43 Å, all at 3.56 Å and half at 3.78 Å", "energy_meV_per_magnetic_atom": -227}, {"order": "spins opposed in all of the Fe–Fe pairs at 2.91 Å, none at 3.37 Å, none at 3.43 Å, all at 3.56 Å and all at 3.78 Å", "energy_meV_per_magnetic_atom": -150}, {"order": "spins opposed in all of the Fe–Fe pairs at 2.91 Å, none at 3.37 Å, all at 3.43 Å, all at 3.56 Å and half at 3.78 Å", "energy_meV_per_magnetic_atom": -140}, {"order": "parallel spins", "energy_meV_per_magnetic_atom": 0}]}, "structure": {"cell": {"a": 5.016, "b": 4.632, "c": 5.666, "beta": 91.19}, "sites": [["Fe", "4e", 0.219, 0.0263, 0.1667], ["O", "4e", 0.0817, 0.2257, 0.8891], ["F", "4e", 0.4241, 0.7353, 0.3734]], "relaxed_in": "r²SCAN+U (U = 2.5 eV on Fe)", "starting_structure": "a calculated one from the Materials Project"}, "ground_state": {"method": "r²SCAN+U", "program": "dft", "energy_above_hull_meV_per_atom": 14}, "notes_on_the_results": {"notes": ["By their coarse meshes of k-points, the list's energies can be several meV off.", "Another structure of this formula, one from the Materials Project in space group P4_2/m, lies 12 meV per atom below the crystal.", "Spins are parallel out to 2.88 Å, and opposed in all of the Fe–Fe pairs at 3.34 Å and in none at 3.43 Å. The spins form alternating (010) layers, 2.3 Å apart.", "This is the lowest state found from 14 collinear starts. The list's distances and energies, per Fe, are from rougher runs with fewer k-points, on the structure relaxed from parallel spins. With the two compared states relaxed and with the full k-points, this state lies 255 meV per Fe below parallel spins. The list leaves out further states, from −131 up."]}}